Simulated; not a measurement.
{"formula": "Bi2InTaO7", "space_group": "Imma", "property": "dielectric response", "method": {"name": "r²SCAN perturbation theory, at 0 K", "program": "dft", "known_error": "In our tests of r²SCAN on salts of Pb or Bi, without spin–orbit coupling, no electronic permittivity under 10 was compared with a measurement."}, "notes": ["The indices and the reflectance, at normal incidence, hold well below the gap and above the vibrations, and the polarisability is by Clausius and Mossotti's relation. A single permittivity is a mean over directions, and the single index and the reflectance follow from the mean electronic permittivity. The principal indices are listed lowest first, and the birefringence is their spread.", "Tensors have x along a and y in the plane of a and b, and a Born tensor is that of the atom at its site's listed position, with a row for each direction of the field. An element's sites are numbered in the structure's order.", "The listed frequencies are harmonic, at Γ and transverse, with each degenerate set given once, and a negative one is imaginary. Stability away from Γ wasn't calculated.", "The remaining notes are on the crystal's structure and ground state.", "With spin–orbit coupling a gap in r²SCAN is usually too narrow, so it needn't be nearer the real one than the gap without."], "structure": {"cell": {"a": 7.487, "b": 7.577, "c": 10.688}, "sites": [["Bi", "4a", 0, 0, 0], ["Bi", "4c", 0.25, 0.25, 0.25], ["In", "4d", 0.25, 0.25, 0.75], ["Ta", "4b", 0, 0, 0.5], ["O", "4e", 0, 0.25, 0.1296], ["O", "4e", 0, 0.25, 0.4536], ["O", "4e", 0, 0.25, 0.8493], ["O", "16j", 0.1947, 0.0258, 0.6258]], "relaxed_in": "r²SCAN", "starting_structure": "a calculated one from the Materials Project"}, "values": {"static_permittivity": null, "electronic_permittivity": 6.0, "ionic_permittivity": null, "refractive_index": 2.45, "principal_refractive_indices": [2.419, 2.448, 2.484], "birefringence": 0.065, "reflectance_below_the_gap": 0.177, "electronic_polarisability_Å3_per_formula_unit": 22.6, "static_permittivity_tensor": null, "electronic_permittivity_tensor": [[6.17, 0, 0], [0, 5.99, 0], [0, 0, 5.85]], "born_charges_e": [{"site": "Bi1", "mean": 4.96, "tensor": [[4.66, 0, 0], [0, 5.65, 0.14], [0, 0.43, 4.58]]}, {"site": "Bi2", "mean": 5.06, "tensor": [[4.91, 0, 0.92], [0, 4.99, 0], [0.88, 0, 5.28]]}, {"site": "In", "mean": 3.64, "tensor": [[3.16, 0, -0.23], [0, 3.95, 0], [-0.7, 0, 3.81]]}, {"site": "Ta", "mean": 7.96, "tensor": [[9.05, 0, 0], [0, 7.71, -2.24], [0, -0.65, 7.11]]}, {"site": "O1", "mean": -3.22, "tensor": [[-3.53, 0, 0], [0, -2.93, 0], [0, 0, -3.2]]}, {"site": "O2", "mean": -3.35, "tensor": [[-1.82, 0, 0], [0, -6.0, 0], [0, 0, -2.23]]}, {"site": "O3", "mean": -2.57, "tensor": [[-2.06, 0, 0], [0, -3.0, 0], [0, 0, -2.65]]}, {"site": "O4", "mean": -3.12, "tensor": [[-3.59, 0.08, -1.04], [0.06, -2.59, 0.34], [-0.9, 0.26, -3.18]]}], "infrared_active_frequencies_cm-1": [-123, -119, -115, -98, -58, -58, 66, 68, 69, 90, 92, 115, 118, 121, 131, 131, 151, 180, 193, 195, 198, 207, 220, 241, 249, 263, 273, 286, 305, 361, 488, 495, 525, 553, 646], "permittivity_that_each_adds": null, "other_optical_frequencies_cm-1": [-130, -91, 83, 106, 154, 171, 190, 200, 205, 259, 281, 322, 327, 342, 369, 387, 407, 454, 464, 464, 483, 524, 535, 579, 600, 668, 749, 910], "highest_polar_longitudinal_frequency_cm-1": 730}, "ground_state": {"method": "r²SCAN", "program": "dft", "energy_above_hull_meV_per_atom": 54, "magnetic_order": "none"}, "notes_on_the_results": {"notes": ["The static permittivity is too unsure to count as a result. A vibration at Γ is imaginary, at 130i cm⁻¹, so in r²SCAN the crystal would distort, unless zero-point motion or heat holds it. The ions' response holds only at a minimum. Moving the atoms along the vibration at 130i cm⁻¹ would lower the space group to I2_12_12_1. From the electrons and the real vibrations alone, the static permittivity would be 34.7 along a, 69.0 along b and 55.0 along c, with a mean of 52.9. That leaves out a polar vibration that came out imaginary or at zero, so a real crystal's value may be far higher for a field along that vibration's dipole.", "The lowest optical vibration's kinetic energy is 53% O and 38% Bi, and the highest one's 100% O.", "By site, the lowest vibration's kinetic energy is 53% O4, 24% Bi1 and 14% Bi2.", "The structure's symmetry forbids piezoelectricity.", "The remaining notes are on the crystal's structure and ground state.", "Without spin–orbit coupling, a wide gap in r²SCAN of an oxide of Bi is typically within about 10% of the measured edge of absorption."]}, "run_times": {"this_property": ["r²SCAN DFPT Γ-point phonons, permittivity and Born charges with their ground state (22 atoms, 48 k-points, further k-points of its own for the field's response): 95 s on 16 vCPUs (Intel Xeon)."]}}